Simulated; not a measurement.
{"formula": "Sr8PdBi5", "space_group": "I-4", "property": "Bader charges", "method": {"name": "r²SCAN+rVV10, with Bader's analysis of the density", "program": "our DFT code", "known_error": "In our tests on over 100 crystals, our DFT code's and VASP's mean charges of an element differed by 0.01 e in the median, and by about 0.3 e at most, in perchlorates, where our DFT code's match a calculation with all the electrons."}, "notes": ["A Bader charge is not an oxidation state: in a salt it's usually smaller, and in an alloy it also counts how the atoms share the space.", "Our own script averages the atoms' charges, and gives any maximum of the density on a bond between two like atoms of a non-metal or metalloid to those atoms.", "Electrons between the atoms, as in an electride, count as an atom's unless the density has a maximum there.", "The values leave out spin–orbit coupling."], "caution": "The crystal's structure or ground state is in some doubt; see the notes after the results.", "structure": {"cell": {"a": 9.978, "c": 10.058}, "sites": [["Sr", "8g", 0.0657, 0.3123, 0.9528], ["Sr", "8g", 0.0771, 0.1764, 0.3068], ["Pd", "2a", 0, 0, 0], ["Bi", "2c", 0, 0.5, 0.25], ["Bi", "8g", 0.1272, 0.2479, 0.63]], "relaxed_in": "r²SCAN+rVV10", "starting_structure": "a calculated one from the Alexandria database"}, "values": {"mean_charges_e": {"Sr": 1.35, "Pd": -1.53, "Bi": -1.86}, "mean_basin_volumes_Å3": {"Sr": 22.0, "Pd": 45.0, "Bi": 55.9}}, "ground_state": {"method": "r²SCAN+rVV10", "program": "our DFT code", "energy_above_hull_meV_per_atom": 72, "magnetic_order": "none"}, "notes_on_the_results": {"notes": ["The remaining notes are on the crystal's structure and ground state.", "The ground state's Fermi level lies about 0.2 eV below a gap of about 1.0 eV, with 1 hole between them for every 14 atoms.", "Spin–orbit coupling takes the ground state's density of states at the Fermi level from 0.63 to 0.45 per eV per atom. So large a change may come from a sharp peak, and is then unreliable."]}, "run_times": {"this_property": ["Our DFT code, r²SCAN+rVV10 single point with Bader charges (14 atoms, 192 k-points): 41 s on 16 vCPUs (Intel Xeon)."]}}